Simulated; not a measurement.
{"formula": "La8CoRh2Pt", "space_group": "P2/m", "property": "electric field gradients and quadrupole couplings", "method": {"name": "r²SCAN", "program": "dft", "known_error": "These runs use the DFT code's usual PAW data, as the ground state did."}, "notes": ["The gradients are for atoms at rest. Vzz is the tensor's principal value of largest size. A coupling is the size of eQVzz/h, for the isotope's tabulated quadrupole moment Q (Stone, IAEA, INDC(NDS)-0833, 2021). A site's number counts its element's sites in the structure's order.", "Spin–orbit coupling is left out, which can move the gradients at and beside Pt. In our tests it moved some heavy elements' by next to nothing, and Bi's in Bi₂Se₃ by over half.", "We haven't compared a gradient at Pt with measurement, so the known error doesn't cover it.", "The gradients are those of the magnetic state, whose order, uneven filling of the orbitals or slight distortion can give a site a gradient or an asymmetry that the structure's symmetry forbids. Where it makes a site's atoms differ, the largest is given. An NQR line leaves out the hyperfine field of that order, which would split it.", "The remaining notes are on the crystal's structure and ground state.", "r²SCAN puts the magnetic metals Cr, Fe and Co too low in energy beside many of their compounds, so one that has been made can seem unstable, most of all where that element is among its competing phases."], "caution": "Some of these results are doubtful; see the notes after them.", "structure": {"cell": {"a": 6.869, "b": 8.565, "c": 6.57, "beta": 91.03}, "sites": [["La", "2m", 0.2656, 0, 0.6406], ["La", "2n", 0.2675, 0.5, 0.6289], ["La", "4o", 0.2333, 0.2335, 0.1296], ["Co", "1a", 0, 0, 0], ["Rh", "2l", 0.5, 0.2505, 0.5], ["Pt", "1b", 0, 0.5, 0]], "relaxed_in": "r²SCAN", "starting_structure": "a calculated one from the Alexandria database"}, "values": {"sites": {"La1": {"Vzz_1e21_V_per_m2": 8.48, "asymmetry": 0.59, "isotope": "139La", "quadrupole_coupling_size_MHz": 42.3, "highest_NQR_line_MHz": 8.72}, "La2": {"Vzz_1e21_V_per_m2": 7.72, "asymmetry": 0.44, "isotope": "139La", "quadrupole_coupling_size_MHz": 38.5, "highest_NQR_line_MHz": 8.08}, "La3": {"Vzz_1e21_V_per_m2": 5.46, "asymmetry": 0.91, "isotope": "139La", "quadrupole_coupling_size_MHz": 27.2, "highest_NQR_line_MHz": 5.31}, "Co": {"Vzz_1e21_V_per_m2": -8.33, "asymmetry": 0.32, "isotope": "59Co", "quadrupole_coupling_size_MHz": 84.6, "highest_NQR_line_MHz": 17.9}, "Rh": {"Vzz_1e21_V_per_m2": -11.4, "asymmetry": 0.84}, "Pt": {"Vzz_1e21_V_per_m2": 28.1, "asymmetry": 0.81, "Vzz_axis": "along b"}}}, "ground_state": {"method": "r²SCAN", "program": "dft", "energy_above_hull_meV_per_atom": 69, "magnetic_order": "ferromagnetic"}, "notes_on_the_results": {"notes": ["By Löwdin's projections in the DFT code, Pt's d orbitals hold 8.95 electrons, and dxy + dx²−y² − (dxz + dyz)/2 − dz² is +0.04, with z along the axis of Vzz. These counts move charge from anions to cations, so they compare only between sites with like neighbours, and to about 0.03 electron. A positive imbalance makes Vzz more positive, but uneven p orbitals, which aren't counted, often outweigh it.", "The gradient at Pt is what is left of large parts that cancel.", "At La1, La2, La3, Co and Rh, a coarser mesh of k-points may change the gradient by up to a quarter, or by 0.04 × 10²¹ V/m² where it is small.", "Where the asymmetry is near 1, Vzz's sign and axis say little.", "The remaining notes are on the crystal's structure and ground state.", "DFT often gives a metal weak moments that the real one lacks, so this one's may not be real."]}, "run_times": {"this_property": ["r²SCAN single point with electric field gradients (12 atoms, 490 k-points, spin-polarised): 6.2 min on 16 vCPUs (Intel Xeon).", "r²SCAN single point with electric field gradients on a coarser k-mesh as a check (12 atoms, 224 k-points, spin-polarised): 3.6 min on 16 vCPUs (Intel Xeon).", "r²SCAN single point (12 atoms, 224 k-points, spin-polarised): 2.5 min on 16 vCPUs (AMD EPYC).", "Together these used 3.3 vCPU-hours."]}}